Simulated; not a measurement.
{"formula": "Rb3Tl3CaBr8", "space_group": "R-3m", "property": "band gap", "method": {"name": "HSE06, without phonons or spin–orbit coupling, but for the values that name the coupling", "program": "dft", "known_error": "In our tests on ten halides of Tl or Pb, HSE06 without spin–orbit coupling missed the measured gap by 0.3 eV on average, either way."}, "notes": ["The change that spin–orbit coupling makes to the gap is from HSE06 made self-consistent with it.", "In our tests on five halides of Tl or Pb, HSE06's gap with the coupling was 0.4 to 1.0 eV narrower than the measured one.", "Coordinates of k are in the reciprocal axes of the conventional cell."], "structure": {"cell": {"a": 9.351, "c": 23.571}, "sites": [["Rb", "9d", 0.5, 0, 0.5], ["Tl", "9e", 0.5, 0, 0], ["Ca", "3a", 0, 0, 0], ["Br", "6c", 0, 0, 0.2522], ["Br", "18h", 0.1471, 0.8529, 0.0712]], "relaxed_in": "r²SCAN+rVV10", "starting_structure": "a calculated one from the Alexandria database"}, "values": {"band_gap_eV": 4.37, "gap_type": "indirect", "valence_top_at": "zone-boundary point k = (0.5, 0, 0.5)", "conduction_bottom_at": "zone-boundary point k = (0, 0, 1.5)", "least_direct_gap_eV": 4.61, "least_direct_gap_at": "zone-boundary point k = (0, 0, 1.5)", "band_gap_with_spin_orbit_eV": 4.15, "least_direct_gap_with_spin_orbit_eV": 4.37}, "ground_state": {"method": "r²SCAN+rVV10", "program": "dft", "energy_above_hull_meV_per_atom": 41, "band_gap_eV": 3.85, "band_gap_with_spin_orbit_eV": 3.62, "magnetic_order": "none"}, "run_times": {"this_property": ["HSE06 single point (15 atoms, 2×2×2 k-mesh): 14 s on 16 vCPUs (Intel Xeon).", "HSE06 single point with band energies (15 atoms, 9 k-points, bands at 2 k-points): 18 s on 16 vCPUs (Intel Xeon).", "HSE06+SOC single point with band energies (15 atoms, 9 k-points, bands at 2 k-points): 2.3 min on 32 vCPUs (Intel Xeon).", "Together these used 83 vCPU-minutes."]}}